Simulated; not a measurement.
{"formula": "Sr3ZnCoO6", "space_group": "P-1", "property": "a calculation that gave no result", "of": {"calculation": "magnetocrystalline anisotropy", "settings": {"functional": "r2SCAN", "self-consistent": false}}, "method": {"name": "magnetocrystalline anisotropy, for the crystal as relaxed in r²SCAN+U (U = 2.3 eV on Co)", "program": "dft"}, "notes": ["The remaining notes are on the crystal's structure and ground state.", "The crystal's structure is within 0.1 Å of space group R-3c.", "In our tests on oxides, the gap in r²SCAN with a U missed measured ones by 0.5 eV on average, and was about as often too wide as too narrow.", "r²SCAN+U can choose the wrong magnetic order, or give one to a crystal that really has none."], "caution": "The crystal's structure or ground state is in some doubt; see the notes after the results.", "structure": {"cell": {"a": 6.544, "b": 9.124, "c": 9.517, "alpha": 90.36, "beta": 90.13, "gamma": 94.01}, "sites": [["Sr", "2i", 0.1135, 0.0669, 0.3179], ["Sr", "2i", 0.1153, 0.5699, 0.8174], ["Sr", "2i", 0.248, 0.749, 0.136], ["Sr", "2i", 0.2511, 0.2508, 0.6349], ["Sr", "2i", 0.3847, 0.4297, 0.3171], ["Sr", "2i", 0.3862, 0.9331, 0.8178], ["Zn", "2i", 0.2523, 0.249, 0.9985], ["Zn", "2i", 0.2501, 0.7499, 0.502], ["Co", "1a", 0, 0, 0], ["Co", "1e", 0.5, 0.5, 0], ["Co", "1f", 0.5, 0, 0.5], ["Co", "1g", 0, 0.5, 0.5], ["O", "2i", 0.0369, 0.3158, 0.4058], ["O", "2i", 0.0394, 0.8203, 0.9058], ["O", "2i", 0.0874, 0.6151, 0.3427], ["O", "2i", 0.0931, 0.1201, 0.8427], ["O", "2i", 0.2247, 0.4766, 0.0626], ["O", "2i", 0.226, 0.9792, 0.564], ["O", "2i", 0.2736, 0.0199, 0.0651], ["O", "2i", 0.2746, 0.5219, 0.5639], ["O", "2i", 0.4109, 0.8825, 0.343], ["O", "2i", 0.4149, 0.3863, 0.8406], ["O", "2i", 0.4621, 0.1827, 0.4057], ["O", "2i", 0.4626, 0.6849, 0.9083]], "relaxed_in": "r²SCAN+U (U = 2.3 eV on Co)", "starting_structure": "a calculated one from the Alexandria database"}, "ground_state": {"method": "r²SCAN+U", "program": "dft", "energy_above_hull_meV_per_atom": 0, "magnetic_order": "ferrimagnetic", "kind_of_order_is_decided_in_this_method": false}, "notes_on_the_results": {"notes": ["The anisotropy is not settled, since the spins' response to spin–orbit coupling comes out unstable. An unstable response may be the method's fault, or the calculated collinear order may be no minimum.", "The remaining notes are on the crystal's structure and ground state.", "The magnetic order is undecided, since the lowest states are too close to rank with confidence. Its opposed Co moments are equal, as in an antiferromagnet, and it counts as ferrimagnetic only because no symmetry relates their sites."]}, "run_times": {"this_calculation": ["r²SCAN single point with force-theorem magnetic anisotropy, stopped by an error, 3 runs (44 atoms, 20 k-points, spin-polarised): 2.8 to 5.6 min each on 16 vCPUs (AMD EPYC), summing to 12 min."]}}